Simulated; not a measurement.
{"formula": "Ac2CrO6", "space_group": "C2/c", "property": "relaxed structure and formation energy", "method": {"name": "r²SCAN", "program": "dft", "known_error": "On oxides and halides in our tests, it missed measured formation enthalpies by 0.07 eV per atom and volumes by 1% on average."}, "notes": ["A learned potential took the relaxation's first steps, and DFT finished it. No distortion of lower symmetry was looked for, except any that an order of spins or orbitals brings, so the crystal may be unstable against one.", "The values with spin–orbit coupling rest on a further run, with no atom moved. All the others leave it out.", "The hull is built from a list of measured and predicted phases of these elements, in the same method. Most of those were relaxed by a learned potential and then loosely by DFT, which in a few left the potential's cell as it was.", "In our tests the cohesive energies of 22 transition metals missed by 0.4 eV per atom on average, and a compound carries its elements' errors in proportion.", "A label such as O1 counts that element's sites, in the structure's order.", "Our list of phases has no other structure of this formula, so none was compared.", "Actinium has no stable isotope, so this crystal is radioactive.", "The gap in r²SCAN is typically 20 to 30% too narrow, by our tests."], "structure": {"cell": {"a": 15.044, "b": 4.475, "c": 8.673, "beta": 106.89}, "sites": [["Cr", "4e", 0, 0.0433, 0.25], ["Ac", "8f", 0.167, 0.4921, 0.0836], ["O", "8f", 0.0016, 0.2606, 0.4038], ["O", "8f", 0.094, 0.1619, 0.7946], ["O", "8f", 0.245, 0.0162, 0.6223]], "relaxed_in": "r²SCAN", "before_relaxation": {"source": "a guess, made by putting other elements into another crystal's structure, and relaxing or resizing it with learned potentials", "space_group": "C2/c", "cell": {"a": 14.907, "b": 4.509, "c": 8.702, "beta": 107.21}, "sites": [["Cr", "4e", 0, 0.0399, 0.25], ["Ac", "8f", 0.167, 0.4916, 0.0833], ["O", "8f", 0.0012, 0.257, 0.4037], ["O", "8f", 0.0951, 0.1666, 0.7962], ["O", "8f", 0.2441, 0.0175, 0.622]]}}, "values": {"formation_energy_eV_per_atom": -3.04, "energy_above_hull_meV_per_atom": 0, "cohesive_energy_eV_per_atom": 6.1, "band_gap_eV": 2.02, "gap_is_direct": false, "least_direct_gap_eV": 2.07, "density_g_per_cm3": 7.16, "volume_Å3_per_atom": 15.52, "magnetic_order": "none", "formation_energy_with_spin_orbit_eV_per_atom": -3.036, "band_gap_with_spin_orbit_eV": 1.99, "least_direct_gap_with_spin_orbit_eV": 2.05, "dimensions_of_bonding": 3, "is_polar": false, "nearest_neighbours_Å": {"Cr–O": 1.64, "Ac–O": 2.47}, "neighbours": {"Cr": "4 O at 1.64 Å [CrO₄ tetrahedron]", "Ac": "8 O at 2.47 to 2.85 Å [1 more O at 3.51 Å]", "O1": "1 Cr at 1.64 Å and 2 Ac at 2.76 and 2.77 Å", "O2": "1 Cr at 1.64 Å and 2 Ac at 2.84 and 2.85 Å", "O3": "4 Ac at 2.47 to 2.54 Å"}, "shortest_distances_of_other_pairs_Å": {"Cr–Ac": 3.81, "Ac–Ac": 3.89}, "lowest_mixture_of_other_formulas": [{"formula": "AcCrO4", "space_group": "P2_1/c", "share_of_atoms": 0.667, "formation_energy_eV_per_atom": -2.87, "structure_is_by_analogy": true}, {"formula": "Ac2O2(O2)", "space_group": "C2/m", "share_of_atoms": 0.333, "formation_energy_eV_per_atom": -3.087, "structure_is_by_analogy": true}], "energy_above_that_mixture_meV_per_atom": -97}, "notes_on_the_results": {"notes": ["Through its 4 O, Cr shares corners with 8 Ac. Through its 8 O, Ac shares edges with 7 Ac, and corners with 4 Cr and 2 Ac.", "The formation energy is relative to antiferromagnetic bcc Cr, fcc Ac and O₂ molecules.", "The relaxed crystal is itself among the listed phases, one built by analogy with a form of La₂CrO₆.", "No moments survive from a start with parallel spins.", "The band gap is indirect, from a point near k = (0.44, 0.27, −0.32) to a point near k = (0.43, 0, 0.2). The least direct gap lies at a point near k = (0.47, 0.27, −0.26). Here k is in the reciprocal axes of the conventional cell."]}, "run_times": {"relaxation_and_ground_state": ["The learned potential PET-OMat, first guess at the structure, which DFT may not use (18 atoms): 11 s on 4 vCPUs (AMD EPYC).", "r²SCAN single point, 2 runs (18 atoms): 28 s (24 k-points) and 1.9 min (36 k-points, spin-polarised) on 4 vCPUs (Intel Xeon).", "r²SCAN single point (18 atoms, 144 k-points): 11 s on 16 vCPUs (AMD EPYC).", "r²SCAN relaxation (18 atoms, 36 k-points, 7 steps): 31 s on 16 vCPUs (AMD EPYC).", "r²SCAN single point with band energies, 2 runs (18 atoms, 36 k-points): 16 s (bands at 46 k-points) and 25 s (bands at 87 k-points) on 16 vCPUs (Intel Xeon).", "r²SCAN single point with band energies (18 atoms, 36 k-points, bands at 30 k-points): 57 s on 4 vCPUs (Intel Xeon).", "r²SCAN+SOC single point with band energies (18 atoms, 24 k-points, bands at 14 k-points): 41 s on 16 vCPUs (AMD EPYC).", "Together these used 47 vCPU-minutes."]}}